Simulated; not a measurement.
{"formula": "Tb5Tl3", "space_group": "I4/mcm", "property": "orbital make-up of the electronic states", "method": {"name": "r²SCAN, with Löwdin's projections of the states", "program": "our DFT code", "known_error": "In our tests on 61 crystals, our DFT code and VASP agreed within 0.05 eV on a centre and 1 point on a share nine times in ten, but another choice of orbitals often changes a share by 10 to 60% of itself, and typically moves a centre by 0.1 eV, or by 0.3 for an early metal's d and 0.7 for a metal's p."}, "notes": ["Our DFT code projects the states on free atoms' orbitals, made orthogonal by Löwdin's method, and our own script averages over energy, so counts and shares are approximate.", "A shell's centre is the mean energy of the middle 80% of its filled states, over all its element's atoms, and its marks are the means around their 10% and 90% points. Its count includes its share of the bonds, so a formally empty shell has one too.", "Energies are from the Fermi level, and states are counted down to −17 eV. A shell may have gaps between its marks, so its centre is a mean and needn't be a level. Weight in a distant band can pull a mark far out, and the centre too.", "Densities of states are of both spins, and are converged to about 5%, except beside narrow peaks and in dips. Those at the Fermi level are averaged over about 0.1 eV, so beside a steep edge they take in its tail.", "The rest of the states lies in shells that aren't named, such as most elements' outer s, or in no orbital, as between the atoms. Most metals' empty p shells aren't projected on, so their neighbours' counts and shares take in part of that weight.", "The d shell of Tb is wide enough to take in part of the neighbours' states, so its weight in the filled states and at the Fermi level can be too high.", "These states are calculated without spin–orbit coupling, which would split Tl 6p.", "The remaining notes are on the crystal's structure and ground state.", "Tb is calculated as trivalent, with its 4f electrons held in the core, so their moment and levels are left out. Its PAW file is pslibrary's, regenerated with an added f projector that was set by agreement with VASP.", "The ground state's values with spin–orbit coupling are our DFT code's without it, plus the changes that VASP finds in r²SCAN, since our DFT code can't add it with our PAW files that hold 4f electrons in the core."], "caution": "The crystal's structure or ground state is in some doubt; see the notes after the results.", "structure": {"cell": {"a": 12.106, "c": 6.231}, "sites": [["Tb", "4b", 0, 0.5, 0.25], ["Tb", "16k", 0.0836, 0.2167, 0], ["Tl", "4a", 0, 0, 0.25], ["Tl", "8h", 0.1597, 0.6597, 0]], "relaxed_in": "r²SCAN", "starting_structure": "a calculated one from the Materials Project"}, "values": {"filled_shells": {"Tb 5d": {"electrons_per_atom": 2.0, "centre_eV": -1.51, "lower_mark_eV": -5.7, "upper_mark_eV": -0.3}, "Tl 6s": {"electrons_per_atom": 1.3, "centre_eV": -6.83, "lower_mark_eV": -7.9, "upper_mark_eV": -4.7}, "Tl 6p": {"electrons_per_atom": 2.5, "centre_eV": -1.52, "lower_mark_eV": -3.6, "upper_mark_eV": -0.5}}, "states_at_the_fermi_level_per_eV_per_atom": 0.5, "mean_states_per_eV_per_atom_in_ranges_from_the_fermi_level": {"−1.5 to 0 eV": 0.93, "−0.3 to 0 eV": 0.5, "0 to 0.3 eV": 0.68, "0 to 1.5 eV": 0.86}, "shares_at_the_fermi_level_percent": {"Tb 5d": 71, "Tl 6p": 22, "Tl 6s": 1, "the rest": 7}, "states_at_the_fermi_level_per_eV_per_atom_of_its_element": {"Tb 5d": 0.56, "Tl 6s": 0.012, "Tl 6p": 0.29}}, "ground_state": {"method": "r²SCAN", "program": "our DFT code", "energy_above_hull_meV_per_atom": 5, "magnetic_order_without_4f_moments": "ferromagnetic"}, "notes_on_the_results": {"notes": ["Within 1.5 eV of the Fermi level the density of states, per eV and atom and averaged over about 0.1 eV, is highest (1.68) at −0.75 eV. It stays above half of that from −1.18 to −0.38 eV. Within 1.5 eV of the Fermi level it is lowest (0.46) at −0.10 eV.", "The remaining notes are on the crystal's structure and ground state.", "DFT often gives a metal weak moments, outside its 4f shells, that the real one lacks, so this one's may not be real. In the real crystal, ordered 4f spins can induce such weak moments, and set their order.", "Its lanthanide's own metal may have a lower magnetic order or stacking than we have counted, which could raise the energy above the hull slightly."]}, "run_times": {"this_property": ["Our DFT code, r²SCAN single point with density of states, 2 runs (16 atoms, 7×7×7 k-mesh, 12×12×12 k-mesh for the density of states, spin-polarised): 3.3 to 3.6 min each on 16 vCPUs (AMD EPYC)."]}}